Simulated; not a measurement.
{"property": "how strain changes a point defect's energies", "host": "fcc Ir", "formula": "Ir", "defect": "Hf on a site of Ir", "symbol": "Hf_Ir", "method": "Plane-wave PAW DFT, in a supercell of 108 sites with 6×6×6 k-points, Methfessel–Paxton smearing of 0.2 eV and the defect's own symmetry, at 0 K and without vibrations, dispersion or spin–orbit coupling. It started on that site and was rattled and relaxed, and no other site was searched. PBEsol relaxed the atoms to 0.005 eV/Å without strain, and to 0.01 at each strain of the series. r²SCAN and RPBE each moved the atoms again, without strain. Each method has its own lattice and elastic constants, and its cutoff's middle is 390 eV in PBEsol, 570 eV in r²SCAN and 390 eV in RPBE. Each relaxed cell was searched for lower electronic states of that symmetry. A strained one starts from the unstrained structure and magnetic order, so another form may come lower under strain. Dipoles come from the stress less the perfect supercell's, averaged over the defect's own symmetry.", "known_error": "On about 4×4×4 k-points the main method (PBEsol, or RPBE in Fe, Co and Ni) missed 63 measured volumes of solutes and vacancies in elemental metals by just over 25% of their mean size on average, with every clear sign right, which narrowly fails a mark that was set beforehand. It was worst in iron and for both vacancies that were checked, whose contractions came out about twice the measured ones. No compound was checked. The series' departures from straight lines depend on the k-mesh, and are unsure.", "definitions": "Strain and stress are positive in tension. The conventional cell's a lies along x and its b in the plane of x and y, and tensors are listed as xx, yy, zz, yz, xz and xy. The elastic dipole is minus the formation energy's slope in the strain, with the atoms' chemical potentials fixed. The relaxation volume is that energy's slope in the pressure, where 1 Å³ is 6.24 meV/GPa. It's the crystal's change of volume at a fixed number of sites. An atom's listed neighbours are only its nearest, and may leave out bonds that are over about a tenth longer. Under biaxial strain the crystal is a film on the named plane with a free face, and under uniaxial stress a bar along the named direction with free sides, both by linear elasticity.", "notes": [], "host_crystal": {"space_group": "Fm-3m", "a_b_c_Å": {"PBEsol": [3.83, 3.83, 3.83], "r²SCAN": [3.845, 3.845, 3.845], "RPBE": [3.886, 3.886, 3.886]}, "volume_per_atom_Å3": {"PBEsol": 14.05, "r²SCAN": 14.21, "RPBE": 14.67}, "bulk_modulus_GPa": {"PBEsol": 387, "r²SCAN": 378, "RPBE": 332}, "elastic_constants_in_PBEsol_GPa": {"C11": 649, "C12": 257, "C44": 286}}, "structure_in_PBEsol": {"point_group_within_0.04_Å": "m-3m", "in_words": "One Hf has 12 Ir at 2.73 Å, and lies on a site of Ir, which in the perfect crystal has 12 neighbours at a mean 2.71 Å.", "nearest_atoms_Å": ["Hf 0.00 0.00 0.00", "Ir 1.93 1.93 0.00", "Ir 1.93 0.00 1.93", "Ir 1.93 0.00 -1.93", "Ir -1.93 1.93 0.00", "Ir -1.93 -1.93 0.00", "Ir 0.00 -1.93 -1.93", "Ir -1.93 0.00 1.93", "Ir 0.00 1.93 1.93", "Ir 0.00 -1.93 1.93", "Ir 1.93 -1.93 0.00", "Ir -1.93 0.00 -1.93", "Ir 0.00 1.93 -1.93"]}, "Bader_charges_and_volumes_in_PBEsol": "Hf +1.69 e and 10.6 Å³", "elastic_dipole_eV": {"PBEsol": [10.7, 10.7, 10.7, 0.0, 0.0, 0.0], "r²SCAN": [11.1, 11.1, 11.1, 0.0, 0.0, 0.0], "RPBE": [10.4, 10.4, 10.4, 0.0, 0.0, 0.0]}, "relaxation_volume_Å3": {"PBEsol": 4.4, "r²SCAN": 4.7, "RPBE": 5.0}, "slopes_of_the_formation_energy": {"meV_per_%_of_biaxial_strain": {"(1 1 1)": {"PBEsol": -160, "r²SCAN": -165, "RPBE": -156}}, "meV_per_%_of_strain_under_uniaxial_stress": {"[1 0 0]": {"PBEsol": -46, "r²SCAN": -49, "RPBE": -46}}}, "agreement_of_the_methods": "Each of the defect's volumes and slopes has 3 methods. Of the 3 that aren't close to zero, they agree on every sign, and their range is a median 6% of the largest size.", "series_in_PBEsol": {"hydrostatic_pressure": {"volume_change_%": [-1.5, 0.0, 1.5], "pressure_GPa": [6.04, 0.0, -5.57], "defect": {"change_in_formation_energy_meV": [162, 0, -160], "mean_distance_from_Hf_to_its_12_nearest_Ir_Å": [2.716, 2.731, 2.746]}}, "biaxial_strain_on_(1 1 1)": {"strain_%": [-2.0, -1.0, 0.0, 1.0, 2.0], "stress_GPa": [-19.63, -9.21, 0.0, 8.11, 15.22], "volume_change_per_unit_strain": 1.49, "defect": {"change_in_formation_energy_meV": [326, 161, 0, -158, -314], "mean_distance_from_Hf_to_its_12_nearest_Ir_Å": [2.702, 2.717, 2.731, 2.746, 2.762]}}, "uniaxial_stress_along_[1 0 0]": {"strain_%": [-1.0, 0.0, 1.0], "stress_GPa": [-5.1, 0.0, 4.96], "volume_change_per_unit_strain": 0.43, "defect": {"change_in_formation_energy_meV": [45, 0, -48], "mean_distance_from_Hf_to_its_12_nearest_Ir_Å": [2.727, 2.731, 2.736]}}}, "run_times": ["PBEsol relaxation, in the DFT code (108 atoms): 102 s on 32 vCPUs (Intel Xeon).", "PBEsol relaxation and search for lower states of the perfect supercell, in the DFT code (108 atoms): 84 s on 32 vCPUs (AMD EPYC).", "PBEsol relaxation and search for lower states, in the DFT code (108 atoms): 362 s on 32 vCPUs (AMD EPYC).", "PBEsol relaxations and searches for lower states under strain of the perfect supercell, in the DFT code, 3 runs (108 atoms): 140 to 717 s each on 32 vCPUs (AMD EPYC).", "PBEsol relaxations and searches for lower states under strain, in the DFT code, 3 runs (108 atoms): 603 to 1,477 s each on 32 vCPUs (AMD EPYC, Intel Xeon).", "r²SCAN relaxation and search for lower states of the perfect supercell, in the DFT code (108 atoms): 157 s on 32 vCPUs (AMD EPYC).", "r²SCAN relaxation and search for lower states, in the DFT code (108 atoms): 1,039 s on 32 vCPUs (Intel Xeon).", "RPBE relaxation and search for lower states of the perfect supercell, in the DFT code (108 atoms): 80 s on 32 vCPUs (AMD EPYC).", "RPBE relaxation and search for lower states, in the DFT code (108 atoms): 264 s on 32 vCPUs (AMD EPYC)."]}